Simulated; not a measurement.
{"formula": "CsTa3O6(SeO3)2", "space_group": "P-3m1", "property": "each d shell's own U and V, and the gap and moments with them", "method": {"name": "linear response for U and V, starting from the crystal as relaxed in r²SCAN", "program": "dft", "settings": {"element": "Ta"}, "run_in": "PBEsol+U+V", "as_run": ["The DFT code calculated U and V by linear response in PBEsol, without spin and with no atom moved, and repeated that until they were self-consistent."], "by_quantity": ["band gap: PBEsol with its own U and V"], "in_general": "U, the repulsion within a d shell, and V, that with the ligands' p shells, come from their occupations' response to shifted levels, self-consistently in PBEsol, on the ground state's structure and magnetic order. A U belongs to its functional and orbitals, here the 2+ ions'. Gaps missed measured ones by 0.7 eV on average. A 3d oxide's valence top can be falsely O p, as in LiCoO₂. The DFT code calculates the states, their responses and each U and V. Our own scripts take means, gaps and orbitals' shares from its outputs, and the middle of any V that it gives only as a range.", "caveats": ["U and V are calculated, but the orbitals on which they act were chosen here partly for giving gaps nearer to some measured ones, perhaps including this crystal's."]}, "notes": ["The DFT code calculated U and V by linear response in PBEsol, without spin and with no atom moved, and repeated that until they were self-consistent."], "values": {"mean_U_by_linear_response_in_eV": 3.96, "mean_V_to_the_ligands_by_linear_response_in_eV": 1.17, "band_gap_by_PBEsol+U+V_in_eV": 3.34, "largest_moment_of_an_atom_by_PBEsol+U+V_in_μB": 0, "d_share_of_the_valence-band_top_by_PBEsol+U+V_in_%": 0}, "structure": {"cell": {"a": 5.549, "c": 10.662}, "sites": [["Cs", "1a", 0, 0, 0], ["Ta", "1b", 0, 0, 0.5], ["Ta", "2d", "1/3", "2/3", 0.3016], ["Se", "2d", "1/3", "2/3", 0.7501], ["O", "6i", 0.1658, 0.8342, 0.3918], ["O", "6i", 0.4925, 0.5075, 0.8233]], "relaxed_in": "r²SCAN", "starting_structure": "a measured one from the Crystallography Open Database"}, "notes_on_the_results": {"notes": ["U: Ta1 4.18 and Ta2 3.85 eV. V: Ta–O 1.19 eV at 1.88 Å and 0.98 eV at 2.14 Å, with 1.34 eV at lengths between.", "Raising the d levels of one Ta atom drives electrons out of its shell at 0.330 per eV with the potential held, and at 0.159 once the other electrons have responded, on average over the Ta atoms. U is roughly the difference of those two rates' reciprocals.", "Occupations of the natural d orbitals, out of 1: Ta1, 2.58 electrons, 0.32 × 2, 0.21 × 3 of each spin; Ta2, 2.65 electrons, 0.33 × 2, 0.23 × 2, 0.21 of each spin.", "Band gap: U and V give 3.34 eV, the same U alone gives 3.14 eV, and plain PBEsol gives 2.60 eV.", "Within 0.3 eV of the k-mesh's band edges, the valence band is 99% O p, and the conduction band 82% Ta d, 10% Se p and 3% O p. Here d is counted on the 2+ ions' orbitals."]}, "run_times": {"this_calculation": ["PBEsol+U+V self-consistent Hubbard parameters by DFPT with ground states and bands (18 atoms, 2×2×2 k-mesh, 9-point q-mesh): 3.2 min on 16 vCPUs (Intel Xeon)."]}}